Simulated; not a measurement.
{"formula": "La2ScPd3Ga4", "space_group": "P-4m2", "property": "relaxed structure and formation energy", "method": {"name": "r²SCAN", "program": "dft", "known_error": "On alloys and other crystals with few anions or none in our tests, it missed measured formation enthalpies by 0.05 eV per atom and volumes by 1.5% on average. Its competing phases and elements may have used any of our builds. Put on one zero, their energies agreed within 0.13 meV per atom in nine of ten, but about one magnetic run in fifty ended in another state."}, "notes": ["A learned potential took the relaxation's first steps, and DFT finished it. No distortion of lower symmetry was looked for, except any that an order of spins or orbitals brings, so the crystal may be unstable against one.", "The hull is built from a list of measured and predicted phases of these elements, in the same method. Most of those were relaxed by a learned potential and then loosely by DFT, which in a few left the potential's cell as it was.", "In our tests the cohesive energies of 22 transition metals missed by 0.4 eV per atom on average, and a compound carries its elements' errors in proportion.", "The states at the Fermi level are averaged over about 0.1 eV.", "A label such as Pd1 counts that element's sites, in the structure's order.", "Our list of phases has no other structure of this formula, so none was compared."], "structure": {"cell": {"a": 4.272, "c": 11.277}, "sites": [["La", "2g", 0, 0.5, 0.2646], ["Sc", "1a", 0, 0, 0], ["Pd", "1b", 0.5, 0.5, 0], ["Pd", "2g", 0, 0.5, 0.6233], ["Ga", "1c", 0.5, 0.5, 0.5], ["Ga", "1d", 0, 0, 0.5], ["Ga", "2g", 0, 0.5, 0.8459]], "relaxed_in": "r²SCAN", "before_relaxation": {"source": "a calculated one from the Alexandria database", "space_group": "P-4m2", "cell": {"a": 4.24, "c": 11.612}, "sites": [["La", "2g", 0, 0.5, 0.2652], ["Sc", "1a", 0, 0, 0], ["Pd", "1b", 0.5, 0.5, 0], ["Pd", "2g", 0, 0.5, 0.6279], ["Ga", "1c", 0.5, 0.5, 0.5], ["Ga", "1d", 0, 0, 0.5], ["Ga", "2g", 0, 0.5, 0.8469]]}}, "values": {"formation_energy_eV_per_atom": -0.797, "energy_above_hull_meV_per_atom": 83, "cohesive_energy_eV_per_atom": 4.35, "band_gap_eV": 0.0, "states_at_fermi_level_per_eV_per_atom": 0.71, "unenhanced_sommerfeld_coefficient_mJ_per_K2_per_mol_of_atoms": 1.67, "density_g_per_cm3": 7.43, "volume_Å3_per_atom": 20.58, "magnetic_order": "none", "dimensions_of_bonding": 3, "is_polar": false, "nearest_neighbours_Å": {"Pd–Ga": 2.51, "Sc–Ga": 2.75, "La–Ga": 3.27}, "neighbours": {"La": "8 Ga (4 at 3.27 and 4 at 3.41 Å), 6 Pd (4 at 3.27 and 2 at 3.67 Å) and 2 Sc at 3.67 Å", "Sc": "4 Ga at 2.75 Å, 4 Pd at 3.02 Å and 4 La at 3.67 Å [distorted cuboctahedron]", "Pd1": "4 Ga at 2.75 Å, 4 Sc at 3.02 Å and 4 La at 3.67 Å [distorted cuboctahedron]", "Pd2": "5 Ga (1 at 2.51 and 4 at 2.55 Å) and 4 La at 3.27 Å", "Ga1 and Ga2": "4 Pd at 2.55 Å, 4 Ga at 3.02 Å and 4 La at 3.41 Å [distorted cuboctahedron]", "Ga3": "3 Pd (1 at 2.51 and 2 at 2.75 Å), 2 Sc at 2.75 Å and 4 La at 3.27 Å"}, "lowest_mixture_of_other_formulas": [{"formula": "LaScPd2Ga2", "space_group": "P-3m1", "share_of_atoms": 0.6, "formation_energy_eV_per_atom": -0.897, "structure_is_from": "Alexandria"}, {"formula": "La2Pd3Ga5", "space_group": "Ibam", "share_of_atoms": 0.25, "formation_energy_eV_per_atom": -0.854, "structure_is_from": "Alexandria"}, {"formula": "LaGa2", "space_group": "P6/mmm", "share_of_atoms": 0.075, "formation_energy_eV_per_atom": -0.819, "structure_is_from": "the Materials Project"}, {"formula": "LaPdGa", "space_group": "Pnma", "share_of_atoms": 0.075, "formation_energy_eV_per_atom": -0.89, "structure_is_by_analogy": true}], "energy_above_that_mixture_meV_per_atom": 83}, "notes_on_the_results": {"notes": ["The formation energy is relative to double hcp La, hcp Sc (ferromagnetic in r²SCAN, unlike the real metal; the moments lower that metal by about 40 meV per Sc atom), fcc Pd (ferromagnetic in r²SCAN, unlike the real metal; the moments lower that metal by about 10 meV per Pd atom) and α-Ga.", "No lower state came from starting with parallel or opposed spins."]}, "run_times": {"relaxation_and_ground_state": ["The learned potential PET-MAD, first guess at the structure, which DFT may not use (10 atoms): 13 s on 4 vCPUs (Intel Xeon).", "r²SCAN single point, 12 runs (10 atoms): from 28 s (144 k-points, light settings) to 59 s (384 k-points) on 4 vCPUs (Intel Xeon), summing to 8.6 min.", "r²SCAN relaxation (10 atoms, 196 k-points, 4 steps): 10 s on 16 vCPUs (AMD EPYC).", "r²SCAN single point with band energies (10 atoms, 256 k-points, bands at 121 k-points): 19 s on 16 vCPUs (Intel Xeon).", "Together these used 43 vCPU-minutes."]}}